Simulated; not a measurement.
{"formula": "Sr6Ge5N2", "space_group": "Pmmn", "property": "relaxed structure and formation energy", "method": {"name": "r²SCAN", "program": "dft", "known_error": "On alloys and other crystals with few anions or none in our tests, it missed measured formation enthalpies by 0.05 eV per atom and volumes by 1.5% on average. Its competing phases and elements may have used any of our builds. Put on one zero, their energies agreed within 0.13 meV per atom in nine of ten, but about one magnetic run in fifty ended in another state."}, "notes": ["A learned potential took the relaxation's first steps, and DFT finished it. No distortion of lower symmetry was looked for, except any that an order of spins or orbitals brings, so the crystal may be unstable against one.", "The hull is built from a list of measured and predicted phases of these elements, in the same method. Most of those were relaxed by a learned potential and then loosely by DFT, which in a few left the potential's cell as it was.", "The states at the Fermi level are averaged over about 0.1 eV.", "A label such as Sr1 counts that element's sites, in the structure's order.", "The formation energy is relative to fcc Sr (ferromagnetic in r²SCAN, unlike the real metal; the moments lower that metal by about 8 meV per Sr atom), diamond Ge and N₂ molecules.", "Our list of phases has no other structure of this formula, so none was compared."], "values": {"formation_energy_eV_per_atom": -0.777, "energy_above_hull_meV_per_atom": 0, "cohesive_energy_eV_per_atom": 3.83, "band_gap_eV": 0.0, "states_at_fermi_level_per_eV_per_atom": 0.11, "unenhanced_sommerfeld_coefficient_mJ_per_K2_per_mol_of_atoms": 0.27, "density_g_per_cm3": 4.62, "volume_Å3_per_atom": 25.36, "magnetic_order": "none", "dimensions_of_bonding": 3, "is_polar": false, "nearest_neighbours_Å": {"Ge–N": 1.89, "Sr–N": 2.44, "Ge–Ge": 2.55, "Sr–Ge": 3.09}, "neighbours": {"Sr1": "7 Ge (1 at 3.09, 4 at 3.21 and 2 at 3.51 Å)", "Sr2": "4 N at 2.77 Å and 4 Ge (2 at 3.09 and 2 at 3.66 Å)", "Sr3": "1 N at 2.44 Å and 6 Ge at 3.25 to 3.44 Å", "Sr4": "2 N at 2.74 Å (95° apart) and 6 Ge at 3.24 to 3.56 Å", "Ge1": "2 N at 1.89 Å (105° apart) and 7 Sr (3 at 3.09 and 4 at 3.24 Å)", "Ge2 and Ge3": "2 Ge at 2.55 Å (104° apart) and 7 Sr at 3.21 to 3.66 Å", "N": "1 Ge at 1.89 Å and 5 Sr (1 at 2.44, 2 at 2.74 and 2 at 2.77 Å) [NGeSr₅ octahedron, uneven bonds, angles 80 to 97°]"}, "shortest_distances_of_other_pairs_Å": {"Sr–Sr": 3.72}, "lowest_mixture_of_other_formulas": [{"formula": "Sr3Ge2N2", "space_group": "P2_1/m", "share_of_atoms": 0.538, "formation_energy_eV_per_atom": -0.81, "structure_is_from": "the Materials Project"}, {"formula": "SrGe", "space_group": "Cmcm", "share_of_atoms": 0.462, "formation_energy_eV_per_atom": -0.721, "structure_is_from": "the Materials Project"}], "energy_above_that_mixture_meV_per_atom": -8}, "structure": {"origin_choice": 2, "cell": {"a": 4.024, "b": 17.988, "c": 9.112}, "sites": [["Sr", "2a", 0.25, 0.25, 0.241], ["Sr", "2b", 0.25, 0.75, 0.1626], ["Sr", "4e", 0.25, 0.0661, 0.8859], ["Sr", "4e", 0.25, 0.6104, 0.4635], ["Ge", "2a", 0.25, 0.25, 0.5804], ["Ge", "4e", 0.25, 0.0554, 0.2627], ["Ge", "4e", 0.25, 0.6194, 0.8542], ["N", "4e", 0.25, 0.1669, 0.7071]], "relaxed_in": "r²SCAN", "before_relaxation": {"source": "a calculated one from the Materials Project", "space_group": "Pmmn", "origin_choice": 2, "cell": {"a": 4.03, "b": 17.998, "c": 9.111}, "sites": [["Sr", "2a", 0.25, 0.25, 0.2404], ["Sr", "2b", 0.25, 0.75, 0.1624], ["Sr", "4e", 0.25, 0.0658, 0.8861], ["Sr", "4e", 0.25, 0.6103, 0.4633], ["Ge", "2a", 0.25, 0.25, 0.5796], ["Ge", "4e", 0.25, 0.0557, 0.2623], ["Ge", "4e", 0.25, 0.6196, 0.8546], ["N", "4e", 0.25, 0.1667, 0.7066]]}}, "notes_on_the_results": {"notes": ["Through its 4 N, Sr2 shares edges with 4 Sr, and corners with 8 Sr (Sr–N–Sr 97 to 167°). Through its 1 N, Sr3 shares corners with 4 Sr (Sr–N–Sr 96 to 97°). Through its 2 N, Sr4 shares an edge with 1 Sr, and corners with 6 Sr (Sr–N–Sr 95 to 167°). That count leaves out Ge.", "The relaxed crystal is itself among the listed phases, one from the Materials Project, and the Materials Project or the COD lists a sample in its space group.", "No moments survive from a start with parallel spins."]}, "run_times": {"relaxation_and_ground_state": ["The learned potential PET-MAD, first guess at the structure, which DFT may not use (26 atoms): 11 s on 4 vCPUs (Intel Xeon).", "r²SCAN single point, 2 runs (26 atoms): 25 s (48 k-points, light settings) and 43 s (16 k-points, spin-polarised) on 4 vCPUs (AMD EPYC).", "r²SCAN single point, 2 runs (26 atoms): 21 s (48 k-points, spin-polarised, light settings) and 26 s (128 k-points) on 16 vCPUs (AMD EPYC).", "r²SCAN relaxation (26 atoms, 72 k-points, 7 steps): 38 s on 16 vCPUs (AMD EPYC).", "r²SCAN single point with band energies (26 atoms, 80 k-points, bands at 100 k-points): 35 s on 16 vCPUs (AMD EPYC).", "Together these used 37 vCPU-minutes."]}}